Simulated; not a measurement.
{"formula": "RbCd2ScBr8", "space_group": "C2/m", "property": "refractive index and optical absorption", "method": {"name": "r²SCAN+rVV10 by independent particles, moved to HSE06's gap, without excitons, local fields, phonons or spin–orbit coupling", "program": "dft", "known_error": "In our tests on 54 crystals with direct gaps over 1.2 eV, it missed the refractive index measured below the gap by 3% on average, while Abbe numbers were about a quarter too high, and absorption near the edge was often only half the measured."}, "notes": ["The onsets share the error of HSE06's gap. In our tests on 31 oxides and halides of Zn, Cd, Ga, In, Ge, Sn or Sb, HSE06's gap was nearly always narrower than the measured one, by 0.55 eV on average.", "Coordinates of k are in the reciprocal axes of the conventional cell.", "The remaining notes are on the crystal's structure and ground state.", "The gap of a halide in r²SCAN+rVV10 is typically 25 to 35% too narrow, by our tests."], "caution": "Some of these results are doubtful; see the notes after them.", "values": {"refractive_index_at_long_wavelengths": 1.87, "electronic_permittivity": 3.51, "refractive_index_at_589_nm": 1.93, "refractive_index_at_589_nm_by_polarisation": {"along b": 1.91, "nearly perpendicular to the bc plane": 1.92, "at 5° from c": 1.96}, "birefringence_at_long_wavelengths": 0.052, "birefringence_at_589_nm": 0.054, "abbe_number": 21, "onset_of_direct_absorption_at_1_per_μm_eV": 3.91, "onset_above_band_gap_eV": 0.33, "onset_of_direct_absorption_at_10_per_μm_eV": 4.42, "direct_absorption_at_589_nm_per_μm": 0, "efficiency_of_an_ideal_solar_cell_0.5_μm_thick_by_direct_absorption_percent": 0.2}, "structure": {"cell": {"a": 10.975, "b": 7.595, "c": 9.595, "beta": 98.55}, "sites": [["Rb", "2a", 0, 0, 0], ["Cd", "4i", 0.3757, 0, 0.7159], ["Sc", "2c", 0, 0, 0.5], ["Br", "4i", 0.2351, 0, 0.4713], ["Br", "4i", 0.3158, 0, 0.9585], ["Br", "8j", 0.0412, 0.2411, 0.7015]], "relaxed_in": "r²SCAN+rVV10", "starting_structure": "a calculated one from the Alexandria database"}, "ground_state": {"method": "r²SCAN+rVV10", "program": "dft", "energy_above_hull_meV_per_atom": 83, "magnetic_order": "none"}, "notes_on_the_results": {"notes": ["Every transition is moved up by 0.91 eV, which makes the least direct gap 3.68 eV, as in HSE06. The band gap in HSE06 is 3.58 eV, and without phonons nothing is absorbed between the two.", "The transition across r²SCAN+rVV10's least direct gap, at the zone-boundary point k = (1, 0, −0.5), is weak: its Kane energy 2|p|²/m is 0.08 eV, as a mean over polarisations. The first transition at that point whose mean Kane energy is 1 eV or more lies 1.26 eV higher.", "Some polarisation reaches 1 per μm at 3.74 eV, and at 3.97 eV all of them do, a spread of 0.24 eV. The first polarisation lies along b and the last at 28° from c, 90° apart.", "Up to 11 eV, the mean ε₂, smoothed by 0.1 eV, has 5 peaks, of which the lowest in energy and the most prominent are 3.1 at 5.2 eV, 3.3 at 6.2 eV, 3.8 at 8.4 eV and 3.7 at 9.3 eV.", "Spin–orbit coupling, which is left out, narrows the least direct gap by 0.05 eV, and may move the onsets by as much."]}, "run_times": {"this_property": ["HSE06 single point with band energies (12 atoms, 30 k-points, bands at 5 k-points): 20 s on 16 vCPUs (Intel Xeon).", "r²SCAN+rVV10 single point with independent-particle optics (12 atoms, 48 k-points, 24-point k-mesh for the optics, 132 bands, k·p interpolation between the k-points): 55 s on 4 vCPUs (Intel Xeon).", "r²SCAN+rVV10 single point with independent-particle optics (12 atoms, 48 k-points, 1 k-point for the optics, 34 empty bands): 28 s on 4 vCPUs (Intel Xeon).", "Together these used 11 vCPU-minutes."]}}